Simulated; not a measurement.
{"formula": "Li4BaAg2", "space_group": "P4_2/mnm", "property": "plasma frequency and Fermi velocity", "method": {"name": "r²SCAN", "program": "The DFT code and BoltzTraP2 26.3.1", "known_error": "In our tests on 28 metals, its plasma frequencies missed the measured ones by 13% in the median and were mostly too high, most of all in the magnets Fe and FeSn, at 1.7 and 2.6 times the measured."}, "notes": ["BoltzTraP2 interpolated the bands from 441 irreducible k-points. The sums over the Fermi surface are at 300 K, without spin–orbit coupling. The plasma frequency is Drude's, unscreened. All electrons are taken to have one mean free path λ, which isn't calculated. Correlations that make electrons heavier are left out."], "structure": {"cell": {"a": 8.468, "c": 4.575}, "sites": [["Li", "8i", 0.1486, 0.5932, 0], ["Ba", "2a", 0, 0, 0], ["Ag", "4f", 0.2791, 0.2791, 0]], "relaxed_in": "r²SCAN", "starting_structure": "a calculated one from the Alexandria database"}, "values": {"plasma_frequency_eV": 3.7, "rms_fermi_velocity_1e5_m_per_s": 4.62, "resistivity_times_mean_free_path_1e-16_ohm_m2": 18.0, "lowest_plasma_frequency_eV": 3.66, "highest_plasma_frequency_eV": 3.76, "resistivity_times_mean_free_path_along_best_axis_1e-16_ohm_m2": 18.0, "resistivity_times_mean_free_path_along_worst_axis_1e-16_ohm_m2": 18.1}, "ground_state": {"method": "r²SCAN", "program": "dft", "energy_above_hull_meV_per_atom": 8, "magnetic_order": "none"}, "notes_on_the_results": {"notes": ["The plasma frequency is 3.66 eV in the ab plane and 3.76 along c, with a root mean square of 3.70. On their own k-mesh, these sums have 0.57 states per eV and atom at the Fermi level.", "The resistivity times λ is 18.0 × 10⁻¹⁶ Ω m² in the ab plane and 18.1 along c, with a harmonic mean of 18.0."]}, "run_times": {"this_property": ["r²SCAN single point with band energies, 7 runs (14 atoms, 160 k-points): from 5 s (bands at 36 k-points) to 15 s (bands at 441 k-points) on 16 vCPUs (AMD EPYC), summing to 72 s.", "BoltzTraP2, band interpolation and Boltzmann transport, 4 runs (14 atoms, 9 bands): from 4 s (36 irreducible k-points) to 7 s (441 irreducible k-points) on 4 vCPUs (Intel Xeon), summing to 19 s.", "Together these used 20 vCPU-minutes."]}}